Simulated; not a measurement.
{"conductor": "NiAl (CsCl type)", "boundary": "Σ7 (321)[-111] symmetric tilt boundary", "disorientation_deg": 38.2, "series": ["The resistance of grain boundaries in NiAl (CsCl type): symmetric tilt about [-111]", "The resistance of grain boundaries in NiAl (CsCl type): symmetric tilt about [11-2]", "The resistance of the Σ7 (321)[-111] symmetric tilt boundary in cubic conductors"], "method": "Landauer transmission at zero bias between two semi-infinite perfect crystals, from plane-wave PAW DFT in our DFT code, in r²SCAN, PBEsol and LAK (the meta-GGA of Lebeda, Aschebrock and Kümmel), all on one structure. The junction's potential comes from a slab of 132 atoms, with about 15 Å or more of each crystal, k-points that span 38 Å or more, a Gaussian smearing of 0.1 eV and no search for lower electronic states. The program then solved that slab again with Fermi–Dirac occupations at 300 K, on k-points that it chose for an error of 1% in the resistance (352 inequivalent ones in r²SCAN, where the table of runs counts the first run's). Each crystal's potential comes from a bulk run of its own. The plane waves fade out smoothly around 480 eV in r²SCAN, 360 eV in PBEsol and 570 eV in LAK. The conductance per area, G, is averaged over the electrons' energies at 300 K, with the atoms at rest, and is summed over 534 inequivalent k-points in r²SCAN, which the program refined. With G₁ and G₂ the perfect crystals' ballistic conductances, the specific resistance is 1/G − (1/G₁ + 1/G₂)/2, a formula that takes the arriving electrons' directions to be randomised. 1 fΩ m² is 10⁻¹⁵ Ω m².", "structure_found_by": "The clean boundary is flat, ordered and at 0 K. 787 trials on interatomic potentials, ranked by the learned potential PET-MAD, proposed its forms, at the crystal's own composition. r²SCAN relaxed the best in a periodic bicrystal, whose boundaries are about 13 Å apart, and this is the lowest that ended soundly, or the simplest that ties with it. It was then set between two perfect crystals at r²SCAN's lattice, which were held at the offset of that bicrystal's grains, and r²SCAN relaxed the 20 Å between them again, in a slab with about 7 Å or more of each.", "tests": "On 15 ordered grain boundaries in 11 conductors, 25 Å of each crystal in the slab changed the resistance by at most 0.5%. Relaxing a region about 10 Å thicker around each of those boundaries changed its resistance by at most 2%. As a second code, SIESTA with TBtrans repeated 200 of our smaller ordered boundaries in PBEsol, on the same structures and by the same formula. Of those, 95 had a guest, and 183 were drawn at random. It gave no result on 2 more. Our DFT code's whole resistance differed from SIESTA's by a median 1.3%, and by at most 20%.", "lab_check": "We found no usable measurement of the resistance of a boundary or fault in such a compound. On elemental metals' clean boundaries this method missed its lab check, as in earlier studies, since real polycrystals resisted up to several times as much.", "results": {"r²SCAN": {"specific_resistance_fOhm_m2": 0.741, "conductance_per_fOhm_m2": 0.5888, "perfect_crystal's_ballistic_conductance_per_fOhm_m2": 1.04, "percent_of_channels_reflected": 43.6, "program's_estimate_of_the_k_sum's_error_in_the_conductance_percent": 0.6}, "PBEsol": {"specific_resistance_fOhm_m2": 0.711, "conductance_per_fOhm_m2": 0.6008, "perfect_crystal's_ballistic_conductance_per_fOhm_m2": 1.05, "percent_of_channels_reflected": 42.7, "program's_estimate_of_the_k_sum's_error_in_the_conductance_percent": 0.6}, "LAK": {"specific_resistance_fOhm_m2": 0.793, "conductance_per_fOhm_m2": 0.5703, "perfect_crystal's_ballistic_conductance_per_fOhm_m2": 1.04, "percent_of_channels_reflected": 45.2, "program's_estimate_of_the_k_sum's_error_in_the_conductance_percent": 0.6}}, "range_across_methods_as_percent_of_their_mean": 11.0, "resistivity_that_one_such_boundary_across_a_line_every_10_nm_would_add_uOhm_cm": {"r²SCAN": 7.41, "PBEsol": 7.11, "LAK": 7.93}, "copper_calculated_likewise": {"boundary": "Σ5 (210)[001] symmetric tilt boundary", "specific_resistance_fOhm_m2": {"r²SCAN": 0.142, "PBEsol": 0.14, "LAK": 0.146}, "this_boundary's_over_that": {"r²SCAN": 5.2, "PBEsol": 5.1, "LAK": 5.4}}, "the_boundary": {"about": "In r²SCAN, for the clean boundary in the periodic bicrystal. A bond joins unlike atoms within 3.1 Å. An atom is disturbed if its neighbours lie, as a root mean square, over a tenth of the shortest bond from their places in either grain.", "lattice_constants_A": [2.864, 2.864, 2.864], "energy_J_m2": 1.101, "excess_volume_A3_per_A2": 0.23, "repeat's_area_A2": 30.7, "the_boundary's_plane_is": "no mirror or glide plane", "disturbed_atoms_per_nm2": 52.1, "net_bonds_missing_per_nm2": 16.3, "shortest_distances_A": {"bicrystal": {"Al–Al": 2.64, "Al–Ni": 2.34, "Ni–Ni": 2.56}, "bulk": {"Al–Al": 2.86, "Al–Ni": 2.48, "Ni–Ni": 2.86}}}, "its_electrons": {"method": "r²SCAN", "percent_reflected_at_0.15_eV_below_the_Fermi_level_at_it_and_0.15_eV_above": [46, 44, 42], "least_and_most_Bader_charge_e": {"between_the_crystals": {"Al": [1.74, 1.95], "Ni": [-2.41, -1.45]}, "in_the_lower_crystal": {"Al": 1.94, "Ni": -1.94}}}, "structure": {"repeat_in_the_plane_A": [[4.9602, 0.0, 0.0], [1.6534, 6.1864, 0.0]], "lower_crystal": {"fills_the_heights_below_A": 3.176, "vectors_A": [[-4.9602, 0.0, 0.0], [-1.6534, -6.1864, 0.0], [1.6534, 2.2094, 0.7654]], "atoms_A": [["Ni", 4.875, 4.329, 6.621], ["Al", 5.702, 4.771, 8.917]]}, "atoms_between_A": [["Al", 2.391, 1.682, 3.557], ["Ni", 4.873, 1.681, 3.558], ["Al", 4.045, 3.89, 4.323], ["Ni", 1.563, 3.888, 4.338], ["Al", 5.696, 6.102, 5.088], ["Ni", 3.21, 6.104, 5.075], ["Al", 0.734, 2.118, 5.867], ["Ni", 3.213, 2.131, 5.847], ["Ni", 4.885, 4.325, 6.616], ["Al", 2.399, 4.336, 6.626], ["Al", 2.365, 0.358, 7.346], ["Ni", 4.833, 0.34, 7.398], ["Al", 4.043, 2.561, 8.142], ["Ni", 1.566, 2.601, 8.188], ["Ni", 3.301, 4.763, 8.902], ["Al", 5.735, 4.796, 8.961], ["Ni", 3.114, 0.791, 9.6], ["Al", 0.691, 0.728, 9.635], ["Ni", 4.904, 3.033, 10.404], ["Al", 2.422, 3.148, 10.487], ["Al", 4.152, 5.179, 11.409], ["Al", 4.066, 1.213, 11.725], ["Ni", 1.594, 1.268, 11.724], ["Ni", 1.762, 5.254, 11.927], ["Al", 5.73, 3.253, 12.76], ["Ni", 3.3, 3.223, 12.797], ["Ni", 5.014, 1.077, 13.868], ["Al", 2.529, 1.029, 13.865], ["Al", 2.51, 4.953, 14.347], ["Ni", 4.991, 4.912, 14.44], ["Ni", 3.483, 2.783, 15.319], ["Al", 0.958, 2.755, 15.381], ["Ni", 1.687, 0.481, 16.022], ["Al", 4.181, 0.505, 16.049], ["Ni", 1.772, 4.52, 16.779], ["Al", 4.237, 4.524, 16.804], ["Al", 2.572, 2.295, 17.566], ["Ni", 5.037, 2.297, 17.594], ["Ni", 3.371, 0.092, 18.338], ["Al", 0.899, 0.088, 18.343], ["Ni", 3.386, 4.073, 19.104], ["Al", 5.87, 4.076, 19.094], ["Ni", 1.722, 1.87, 19.853], ["Al", 4.206, 1.857, 19.874], ["Al", 4.214, 5.838, 20.632], ["Ni", 1.736, 5.832, 20.643], ["Al", 2.566, 3.622, 21.396], ["Ni", 5.048, 3.623, 21.398], ["Al", 0.915, 1.415, 22.16], ["Ni", 3.398, 1.413, 22.168], ["Al", 5.871, 5.391, 22.929], ["Ni", 3.391, 5.391, 22.922]], "upper_crystal": {"fills_the_heights_above_A": 23.309, "vectors_A": [[4.9602, 0.0, 0.0], [1.6534, 6.1864, 0.0], [-1.6534, -2.2094, 0.7654]], "atoms_A": [["Ni", 1.738, 1.858, 19.865], ["Al", 0.912, 1.416, 22.161]]}}, "run_times": ["r²SCAN relaxation between two leads, in our DFT code (88 atoms): 15 s on one H200.", "r²SCAN transmission in our DFT code (132 atoms): 295 s on one H200.", "PBEsol transmission in our DFT code (132 atoms): 180 s on one H200.", "LAK transmission in our DFT code (132 atoms): 388 s on one H200."]}